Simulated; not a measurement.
{"formula": "Ba5GaBr5", "space_group": "C2/m", "property": "orbital make-up of the electronic states", "method": {"name": "r²SCAN+rVV10, with Löwdin's projections of the states", "program": "our DFT code", "known_error": "In our tests on 61 crystals, our DFT code and VASP agreed within 0.05 eV on a centre and 1 point on a share nine times in ten, but another choice of orbitals often changes a share by 10 to 60% of itself, and typically moves a centre by 0.1 eV, or by 0.3 for an early metal's d and 0.7 for a metal's p."}, "notes": ["Our DFT code projects the states on free atoms' orbitals, made orthogonal by Löwdin's method, and our own script averages over energy, so counts and shares are approximate.", "A shell's centre is the mean energy of the middle 80% of its filled states, over all its element's atoms, and its marks are the means around their 10% and 90% points. Its count includes its share of the bonds, so a formally empty shell has one too.", "Energies are from the Fermi level, and states are counted down to −17 eV. A shell may have gaps between its marks, so its centre is a mean and needn't be a level. Weight in a distant band can pull a mark far out, and the centre too.", "Densities of states are of both spins, and are converged to about 5%, except beside narrow peaks and in dips. Those at the Fermi level are averaged over about 0.1 eV, so beside a steep edge they take in its tail.", "The rest of the states lies in shells that aren't named, such as most elements' outer s, or in no orbital, as between the atoms. Most metals' empty p shells aren't projected on, so their neighbours' counts and shares take in part of that weight.", "The empty d shell of Ba is projected on for the shares, and not for the counts.", "The d shell of Ba is wide enough to take in part of the neighbours' states, so its weight at the Fermi level can be too high.", "These states are calculated without spin–orbit coupling, which would split Ba 5p and Br 4p."], "values": {"filled_shells": {"Ba 5p": {"electrons_per_atom": 5.9, "centre_eV": -14.8, "lower_mark_eV": -15.0, "upper_mark_eV": -14.3}, "Ga 4s": {"electrons_per_atom": 1.6, "centre_eV": -5.0, "lower_mark_eV": -6.0, "upper_mark_eV": -4.8}, "Ga 4p": {"electrons_per_atom": 3.9, "centre_eV": -0.44, "lower_mark_eV": -2.7, "upper_mark_eV": -0.2}, "Br 4p": {"electrons_per_atom": 5.8, "centre_eV": -5.63, "lower_mark_eV": -6.1, "upper_mark_eV": -5.2}}, "states_at_the_fermi_level_per_eV_per_atom": 0.22, "mean_states_per_eV_per_atom_in_ranges_from_the_fermi_level": {"−1.5 to 0 eV": 0.36, "−0.3 to 0 eV": 0.48, "0 to 0.3 eV": 0.22, "0 to 1.5 eV": 0.56}, "shares_at_the_fermi_level_percent": {"Ba 5d": 70, "Ga 4p": 21, "Br 4p": 2, "the rest": 6}, "states_at_the_fermi_level_per_eV_per_atom_of_its_element": {"Ba 5d": 0.34, "Ga 4s": 0.004, "Ga 4p": 0.52, "Br 4p": 0.01}}, "structure": {"cell": {"a": 15.079, "b": 6.621, "c": 9.544, "beta": 108.67}, "sites": [["Ba", "2a", 0, 0, 0], ["Ba", "4i", 0.3434, 0, 0.6787], ["Ba", "4i", 0.3437, 0, 0.1642], ["Ga", "2b", 0, 0.5, 0], ["Br", "2d", 0, 0.5, 0.5], ["Br", "4i", 0.1725, 0, 0.8342], ["Br", "4i", 0.1787, 0, 0.3392]], "relaxed_in": "r²SCAN+rVV10", "starting_structure": "a calculated one from the Alexandria database"}, "ground_state": {"method": "r²SCAN+rVV10", "program": "our DFT code", "energy_above_hull_meV_per_atom": 45, "magnetic_order": "none"}, "notes_on_the_results": {"notes": ["Within 1.5 eV of the Fermi level the density of states, per eV and atom and averaged over about 0.1 eV, is highest (1.31) at −0.45 eV. It stays above half of that from −0.58 to −0.23 eV. Unaveraged, it is under 0.002, as in a gap or a very light band, from about −4.73 to −0.88 eV."]}, "run_times": {"this_property": ["Our DFT code, r²SCAN+rVV10 single point with density of states, 2 runs (11 atoms, 144 k-points, 968-point k-mesh for the density of states): 2.0 to 3.8 min each on 16 vCPUs (Intel Xeon).", "Of these, the runs added for the analysis of the shells (methods run: r²SCAN+rVV10) used 32 vCPU-minutes.", "Of these, the runs added for the analysis of the Fermi level (methods run: r²SCAN+rVV10) used 60 vCPU-minutes.", "A calculation may also rest on runs that weren't added for it."]}}